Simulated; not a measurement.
{"formula": "BeSiAs2", "space_group": "I-42d", "property": "point defect", "of": {"defect": "Li on Be's site"}, "method": {"name": "DD-RSH-CAM supercell at one k-point, with the atoms held where r²SCAN left them after a search in PBEsol, and corrected for its size", "program": "VASP 6.6.1, with our DFT code for the band gap and the permittivities, and pydefect 0.10.1 for the correction", "known_error": "Four deep acceptors' levels were 0.4 to 1.2 eV deeper than measured."}, "notes": ["Charges from +1 to −1 were calculated, in a supercell of 48 atoms whose images lie 10.0 Å apart. There, at one mean-value k-point, away from Γ, VASP relaxed six defect structures with PBEsol, and then, with r²SCAN, the best at each charge that the defect held. A relaxation stops, often at its first step in the second functional, once it is predicted to gain under 4 meV more in the first or 8 meV in the second, and that gain is counted. One that runs out of steps may have up to 50 meV left. The size correction (after Kumagai and Oba) uses a static permittivity of 10.5 to 10.8 by axis.", "Only the nearest neighbours are listed, so longer bonds may be left out.", "A shallow level's depth isn't the hybrid's own, since the model takes its mass and permittivity from the study in r²SCAN.", "The remaining notes are on the crystal's structure and ground state.", "The gap in r²SCAN is typically 20 to 30% too narrow, by our tests."], "caution": "Some of these results are doubtful; see the notes after them.", "structure": {"cell": {"a": 5.334, "c": 10.646}, "sites": [["Be", "4a", 0, 0, 0], ["Si", "4b", 0, 0, 0.5], ["As", "8d", 0.2331, 0.25, 0.125]], "relaxed_in": "r²SCAN", "starting_structure": "a calculated one from the Materials Project"}, "values": {"host_band_gap_eV": 1.68, "stable_charges": [0, -1], "transition_levels": [{"charges": "0/-1", "above_valence_band_eV": 0.06, "below_conduction_band_eV": 1.62, "kind": "shallow acceptor"}]}, "ground_state": {"method": "r²SCAN", "program": "our DFT code", "energy_above_hull_meV_per_atom": 0, "magnetic_order": "none"}, "notes_on_the_results": {"notes": ["VASP then ran DD-RSH-CAM on two of the defect's structures and on the perfect cell, with the atoms held. Those are the states that were stable in r²SCAN or might become so, and the hybrid hasn't tested any other charge. The valence-band top is the perfect cell's highest level, moved by r²SCAN's step from its k-point to the true top, and the gap of 1.7 eV is DD-RSH-CAM's by our DFT code. DD-RSH-CAM's share of exact exchange falls from 100% at short range to 10% at long range, which is the inverse of the crystal's electronic permittivity, and is half way between at 0.4 Å.", "As the Fermi level rises through the gap, the defect's charge goes from 0 to −1. (0/−1) is shallow: no deeper state of its hole was found, and a hydrogen-like model with a calculated band mass of 0.47 free-electron masses binds it by roughly 0.057 eV. No positive state was found to be stable in the gap.", "Counting from the valence-band top, the study from r²SCAN's energies, in HSE06's gap of 1.7 eV, has (0/−1) shallow, about 0.057 eV from the valence-band top by a hydrogen-like model.", "At a charge of −1, it has 4 As at 2.37 Å, where Be had 4 As at 2.26 Å.", "In DD-RSH-CAM some of the charge is in a band at a charge of 0, so that state is left out.", "These further numbers aren't settled. A state at a charge of 0 isn't counted, since some of the charge is in a band. If it is counted, then by DD-RSH-CAM's own states, at 0 and −1, (0/−1) lies 0.32 eV above the valence-band top. The energy of so spread a hole depends on the cell. At its one k-point, the perfect crystal's highest filled level lies 0.22 eV below the valence-band top, and the hole gains up to 0.20 eV by exchange with itself."]}, "run_times": {"this_property": ["Our DFT code, r²SCAN DFPT permittivity and Born charges with their ground state (8 atoms, 147 k-points, further k-points of its own for the field's response): 14 s on 16 vCPUs (AMD EPYC).", "Our DFT code, RPA@r²SCAN dielectric matrix at one q-point with its ground state (8 atoms, 4 k-points, 632 empty bands, 150 eV screening cutoff): 14 s on 16 vCPUs (AMD EPYC).", "Our DFT code, DD-RSH-CAM single point (8 atoms, 5×5×5 k-mesh): 37 s on 16 vCPUs (AMD EPYC).", "Our DFT code, DD-RSH-CAM's screened stand-in single point with band energies (8 atoms, 5×5×5 k-mesh, bands at 2 k-points): 68 s on 16 vCPUs (AMD EPYC).", "Our DFT code, r²SCAN single point (8 atoms, 75 k-points): 7 s on 4 vCPUs (AMD EPYC).", "Our DFT code, HSE06 single point with band energies (8 atoms, 5×5×5 k-mesh, bands at 2 k-points): 38 s on 16 vCPUs (AMD EPYC).", "Our DFT code, r²SCAN single point with band energies (8 atoms, 147 k-points, bands at 4 k-points): 8 s on 4 vCPUs (AMD EPYC).", "Our DFT code, r²SCAN DFPT Γ-point phonons, permittivity and Born charges with their ground state (8 atoms, 147 k-points, further k-points of its own for the field's response): 25 s on 16 vCPUs (AMD EPYC).", "pydefect, finite-size charge corrections, 6 runs: 2 to 3 s each on 4 vCPUs, summing to 16 s.", "Its runs, timed or not, include those on the perfect crystal, and the semilocal search for the defect's structures."]}}